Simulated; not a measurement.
{"formula": "YOs2Si2", "space_group": "I4/mmm", "property": "Bader charges", "method": {"name": "r²SCAN, with Bader's analysis of the density", "program": "our DFT code", "known_error": "In our tests on over 100 crystals, our DFT code's and VASP's mean charges of an element differed by 0.01 e in the median, and by about 0.3 e at most, in perchlorates, where our DFT code's match a calculation with all the electrons."}, "notes": ["A Bader charge is not an oxidation state: in a salt it's usually smaller, and in an alloy it also counts how the atoms share the space.", "Our own script averages the atoms' charges, and gives any maximum of the density on a bond between two like atoms of a non-metal or metalloid to those atoms.", "Electrons between the atoms, as in an electride, count as an atom's unless the density has a maximum there.", "The values leave out spin–orbit coupling."], "structure": {"cell": {"a": 4.164, "c": 9.621}, "sites": [["Y", "2a", 0, 0, 0], ["Os", "4d", 0, 0.5, 0.25], ["Si", "4e", 0, 0, 0.3704]], "relaxed_in": "r²SCAN", "starting_structure": "a calculated one from the Materials Project"}, "values": {"mean_charges_e": {"Y": 1.81, "Os": -1.57, "Si": 0.67}, "mean_basin_volumes_Å3": {"Y": 14.5, "Os": 22.1, "Si": 12.4}}, "ground_state": {"method": "r²SCAN", "program": "our DFT code", "energy_above_hull_meV_per_atom": 0, "magnetic_order": "none"}, "run_times": {"this_property": ["Our DFT code, r²SCAN single point with Bader charges (5 atoms, 1,125 k-points): 20 s on 4 vCPUs (AMD EPYC)."]}}